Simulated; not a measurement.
{"formula": "Rb2AsCl5", "space_group": "I4mm", "property": "spin–orbit splittings at the band edges", "method": {"name": "r²SCAN with spin–orbit coupling", "program": "dft", "known_error": "In our tests on 11 semiconductors with no atom heavier than tellurium, r²SCAN's split-off energies were typically 5% under the measured ones (in Carrier and Wei, arXiv:cond-mat/0403409), while its gaps are usually too narrow, and its spin splittings have had only one test against measurement (Sakano et al., arXiv:1205.3005)."}, "notes": ["The bands, and so the gap, were made self-consistent with spin–orbit coupling, with no atom moved.", "Coordinates of k are in the reciprocal axes of the conventional cell.", "The remaining notes are on the crystal's structure and ground state.", "The gap of a halide in r²SCAN+rVV10 is typically 25 to 35% too narrow, by our tests."], "structure": {"cell": {"a": 7.386, "c": 8.772}, "sites": [["Rb", "4b", 0, 0.5, 0], ["As", "2a", 0, 0, 0.248], ["Cl", "2a", 0, 0, 0.9983], ["Cl", "8c", 0.2388, 0.2388, 0.2498]], "relaxed_in": "r²SCAN+rVV10", "starting_structure": "a calculated one from the Open Quantum Materials Database"}, "values": {"r²SCAN_gap_without_the_coupling_eV": 3.43, "r²SCAN_gap_with_the_coupling_eV": 3.42, "valence_top_at": "near k = (0.5, 0.5, 0.33)", "conduction_bottom_at": "Γ", "valence_spin_splitting_meV": 0, "conduction_spin_splitting_meV": 0, "conduction_spin_splitting_coefficient_α_eV_Å": 0.09}, "ground_state": {"method": "r²SCAN+rVV10", "program": "dft", "energy_above_hull_meV_per_atom": 23, "magnetic_order": "none"}, "notes_on_the_results": {"notes": ["Without the coupling, neither edge is a threefold level that lies clear of the other bands, so no split-off energy is given.", "Spins at the valence edge: the band's two branches lie within 1 meV of each other. The edge is a valley away from the k-points at which time reversal makes them meet, so it has no linear coefficient.", "Spins at the conduction edge: the band's two branches lie within 1 meV of each other. Near Γ they part by 2αk, with a linear coefficient α of 0.09 eV Å across [0 0 1] and next to nothing along it. The spins circle round the point at right angles to k, in Rashba's pattern. Their component along any one axis makes up at most 50% of their squared length, with each direction of k weighted by its splitting squared. Rashba's pattern makes up 100% of the spins' squared length, with the same weights."]}, "run_times": {"this_property": ["r²SCAN single point, 2 runs (8 atoms): 9 s (45 k-points) and 18 s (192 k-points) on 4 vCPUs (Intel Xeon).", "r²SCAN single point with band energies, 2 runs (8 atoms, 45 k-points): 10 s (bands at 18 k-points) and 20 s (bands at 35 k-points) on 4 vCPUs (Intel Xeon).", "r²SCAN+SOC single point with band energies (8 atoms, 45 k-points, with a search for the band edges over many further k-points): 30 s on 16 vCPUs (Intel Xeon).", "Together these used 12 vCPU-minutes."]}}